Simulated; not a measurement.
{"formula": "Y3Al5O12", "space_group": "Ia-3d", "property": "point defect", "of": {"defect": "interstitial Al"}, "method": {"name": "HSE06 supercell at one k-point, with the atoms relaxed from where r²SCAN left them after a search in PBEsol, and corrected for its size, with r²SCAN's changes of energy in a larger supercell of 160 atoms", "program": "VASP 6.6.1, with our DFT code for the band gap and the permittivities, and pydefect 0.10.1 for the correction", "known_error": "This sort of defect wasn't checked systematically, but donors' levels deeper than 0.1 eV were 0.3 eV from measured ones on average, and anion vacancies' 0.5 eV; those tests had no larger supercell and no relaxation in the hybrid."}, "notes": ["Each charge's spin was chosen in PBEsol, at a k-point that splits degenerate levels, so a higher one may be the true one. Only its likeliest places were calculated, so a lower one may have been missed. Only the nearest neighbours are listed, so longer bonds may be left out.", "The remaining notes are on the crystal's structure and ground state.", "The gap in r²SCAN is typically 20 to 30% too narrow, by our tests."], "caution": "Some of these results are doubtful; see the notes after them.", "values": {"host_band_gap_eV": 6.31, "stable_charges": [3, 2, 1, 0], "further_charges_may_be_stable": true, "transition_levels": [{"charges": "+3/+2", "above_valence_band_eV": 5.12, "below_conduction_band_eV": 1.19}, {"charges": "+2/+1", "above_valence_band_eV": 5.27, "below_conduction_band_eV": 1.04}, {"charges": "+1/0", "above_valence_band_eV": null, "below_conduction_band_eV": null}], "capture_of_a_carrier": {"charge_before": 2, "captures": "hole", "zero_phonon_line_eV": 5.12, "relaxation_energy_eV": 2.15, "mean_phonon_energy_meV": 57, "huang_rhys_factor": 37.8, "classical_barrier_to_nonradiative_capture_eV": 1.03, "emission_peak_if_radiative_eV": 2.97, "emission_width_at_300_K_eV": 0.92}}, "structure": {"cell": {"a": 12.01}, "sites": [["Y", "24c", 0.125, 0, 0.25], ["Al", "16a", 0, 0, 0], ["Al", "24d", 0.375, 0, 0.25], ["O", "96h", 0.0307, 0.0504, 0.6489]], "relaxed_in": "r²SCAN", "starting_structure": "a measured one from the Crystallography Open Database"}, "ground_state": {"method": "r²SCAN", "program": "our DFT code", "energy_above_hull_meV_per_atom": 0, "magnetic_order": "none"}, "notes_on_the_results": {"notes": ["Charges from +3 to +1 were calculated, in a supercell of 80 atoms whose images lie 10.4 Å apart. There, at one mean-value k-point, away from Γ, VASP relaxed 13 defect structures with PBEsol, and then, with r²SCAN, the best at each charge that the defect held. A relaxation stops, often at its first step in the second functional, once it is predicted to gain under 4 meV more in the first or 8 meV in the second, and that gain is counted. One that runs out of steps may have up to 50 meV left. The size correction (after Kumagai and Oba) uses a static permittivity of 11.1.", "VASP then relaxed the perfect cell and three of the defect's structures in HSE06, on the same lattice. The perfect cell's atoms moved by up to 0.01 Å, which gained 0.02 eV, and the defect's structures were given the same moves beforehand. The valence-band top is the perfect cell's highest level, moved by r²SCAN's step from its k-point to the true top. The gap of 6.31 eV is HSE06's by our DFT code on r²SCAN's structure, plus the 0.05 eV by which relaxing widened it at the cell's k-point.", "With r²SCAN, VASP also relaxed the states that are stable or nearly so in a larger supercell, of 160 atoms whose images lie 12.0 Å apart, and corrected them likewise. That changed their energies by −0.12 eV at +3, −0.19 eV at +2 and −0.06 eV at +1. HSE06 wasn't run in that cell, and its energies at those charges are given the same changes. A still larger cell might move a level by up to as much again, either way.", "As the Fermi level rises through the gap, the defect's charge goes from +3 to +2, then +1, then 0. (+3/+2) lies 5.12 eV above the valence-band top and 1.19 eV below the conduction-band bottom. (+2/+1) lies 5.27 eV above the valence-band top and 1.04 eV below the conduction-band bottom. (+1/0) isn't settled: at a charge of 0, its electron might trap itself in so polar a crystal, and no distortion that would trap it was calculated. It isn't known whether the defect can turn negative.", "Counting from the valence-band top, the study from r²SCAN's energies, in HSE06's gap of 6.26 eV on r²SCAN's structure, has (+3/+2) at 5.07 eV; (+2/+1) at 5.38 eV; (+1/0) not settled.", "At a charge of +3, it has 4 O at 1.69 to 1.82 Å, and one Al atom has moved 1.2 Å away from it. At a charge of +2, with one unpaired electron and 55% of the atoms' spin on one Y, it has 4 O at 1.78 to 1.93 Å, and one Al atom has moved 0.7 Å away from it. At a charge of +1, it has 3 O at 1.78 to 1.88 Å, and one Al atom has moved 0.9 Å away from it.", "The defect's own relaxation in HSE06 gained 0.01 eV at +3, 0.02 eV at +2 and 0.02 eV at +1.", "At a charge of +2 the defect can capture a hole from the valence-band top, which frees 5.12 eV. The atoms then move, by 5.9 amu^½ Å in mass-weighted distance, and give 2.15 eV to phonons, so the emission peaks at 2.97 eV. Of that relaxation, 0.49 eV is the correction for the cell's size, mostly for the ions' polarisation beyond it. The motion and its forces are only those within the cell. By the forces that set off that motion, the phonons' mean energy is 57 meV, and so the Huang–Rhys factor is 38. That makes the band 0.82 eV wide at half its height in the cold, and 0.92 eV at 300 K. The two states' parabolas cross 1.0 eV up, which is the classical barrier to capture without light. Any error in HSE06's gap passes into these energies. Stiff modes rule the phonons' mean energy, so the Huang–Rhys factor is a lower bound. In our one test, HSE06 put the emission of C in GaN 0.6 eV too low.", "The charge +2 is stable by only 0.07 eV, which is within this method's error, so it may not be stable at all. HSE06 often makes so wide a gap too narrow, by a few tenths of an eV or, in the widest, by over 2 eV, so levels may lie further from one edge or both than is given, and one just inside the true gap may be missed."]}, "run_times": {"this_property": ["Our DFT code, r²SCAN single point (80 atoms, 3×3×3 k-mesh): 9 s on 16 vCPUs (AMD EPYC).", "Our DFT code, HSE06 single point with band energies (80 atoms, 2×2×2 k-mesh, bands at 1 k-point): 2.5 min on 32 vCPUs (AMD EPYC).", "Our DFT code, r²SCAN single point with band energies (80 atoms, 3×3×3 k-mesh, bands at 4 k-points): 14 s on 16 vCPUs (AMD EPYC).", "Our DFT code, r²SCAN DFPT Γ-point phonons, permittivity and Born charges with their ground state (80 atoms, 3×3×3 k-mesh, further k-points of its own for the field's response): 4.8 min on 16 vCPUs (AMD EPYC).", "pydefect, finite-size charge corrections, 24 runs: 1 to 3 s each on 4 vCPUs, summing to 48 s.", "Its runs, timed or not, include those on the perfect crystal, and the semilocal search for the defect's structures."]}}